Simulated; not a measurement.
{"formula": "CsIn5Br6", "space_group": "C2/m", "property": "effective masses", "method": {"name": "r²SCAN+rVV10 without spin–orbit coupling or phonons, as the bare bands' conductivity masses, averaged over each edge's carriers at 300 K", "program": "The DFT code and BoltzTraP2 26.3.1", "known_error": "In our tests against HSE06 with spin–orbit coupling, r²SCAN's mean masses were 8% off for the electrons of 12 semiconductors and 13% off for the holes of nine, which were mostly too light."}, "notes": ["A carrier's mass is the harmonic mean over directions.", "The distance to the next band is the least at one k-point, among the states within 0.1 eV of the edge.", "Spin–orbit coupling on its heavy atoms can change the masses markedly.", "Coordinates of k are in the reciprocal axes of the conventional cell.", "The remaining notes are on the crystal's structure and ground state.", "The gap of a halide in r²SCAN+rVV10 is typically 25 to 35% too narrow, by our tests."], "structure": {"cell": {"a": 8.312, "b": 12.836, "c": 8.366, "beta": 104.63}, "sites": [["Cs", "2a", 0, 0, 0], ["In", "2d", 0, 0.5, 0.5], ["In", "4g", 0, 0.321, 0], ["In", "4h", 0, 0.15, 0.5], ["Br", "4i", 0.3117, 0, 0.7962], ["Br", "8j", 0.2202, 0.3176, 0.7146]], "relaxed_in": "r²SCAN+rVV10", "starting_structure": "a calculated one from the Alexandria database"}, "values": {"electron_mass_mₑ": 0.43, "electron_masses_by_direction_mₑ": {"at 11° from [10−1]": 0.28, "at 10° from [101]": 0.49, "along b": 0.7}, "electron_density_of_states_mass_mₑ": 0.44, "effective_density_of_conduction_states_at_300_K_per_cm3": 7.3e+18, "conduction_bottom_at": "zone-boundary point k = (0, 1, 0)", "distance_to_the_next_conduction_band_eV": 0.37, "hole_mass_mₑ": 0.61, "hole_masses_by_direction_mₑ": {"at 4° from [101]": 0.33, "along b": 0.67, "at 4° from [10−1]": 2.4}, "hole_density_of_states_mass_mₑ": 0.74, "effective_density_of_valence_states_at_300_K_per_cm3": 1.6e+19, "valence_top_at": "Γ", "distance_to_the_next_valence_band_eV": 0.58}, "ground_state": {"method": "r²SCAN+rVV10", "program": "dft", "energy_above_hull_meV_per_atom": 75, "magnetic_order": "none"}, "run_times": {"this_property": ["r²SCAN+rVV10 single point with band energies, 6 runs (12 atoms, 3×3×3 k-mesh): from 11 s (bands at 44 k-points) to 61 s (bands at 320 k-points) on 16 vCPUs (Intel Xeon), summing to 2.7 min.", "BoltzTraP2, band interpolation and Boltzmann transport (12 atoms, 3 bands, 690 irreducible k-points): 14 s on 4 vCPUs (AMD EPYC).", "Together these used 44 vCPU-minutes."]}}